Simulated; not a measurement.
{"formula": "RbNa2SbF6", "space_group": "R3", "property": "Mössbauer parameters", "of": {"nucleus": "121Sb"}, "method": {"name": "r²SCAN", "program": "dft", "known_error": "In our tests its isomer shifts missed 16 measured ones by 0.5 mm/s on average, and its quadrupole couplings missed 83 measured ones of various elements, three of them Sb's, by 10% in the median."}, "notes": ["The parameters are for atoms at rest. Velocities are for the γ ray of 37.13 keV. The coupling is eQVzz, for the ground level's tabulated quadrupole moment Q of −543 mb (Stone, IAEA, INDC(NDS)-0833, 2021).", "The isomer shift is against InSb, from the density at the nucleus by a straight line that is fitted to the measured shifts of 16 sites. In our tests that line put InSb itself at +0.47 mm/s, and not at zero. How well it ranks similar crystals hasn't been tested.", "Spin–orbit coupling is left out, which can move the gradients at and beside Sb. In our tests it moved some heavy elements' by next to nothing, and Bi's in Bi₂Se₃ by over half.", "The remaining notes are on the crystal's structure and ground state.", "The gap of a halide in r²SCAN is typically 25 to 35% too narrow, by our tests."], "values": {"sites": {"Sb": {"isomer_shift_mm_per_s": -7.51, "quadrupole_coupling_mm_per_s": 10.52, "Vzz_1e21_V_per_m2": -24.0, "asymmetry": 0, "Vzz_axis": "along c"}}}, "structure": {"cell": {"a": 6.178, "c": 14.504}, "sites": [["Rb", "3a", 0, 0, 0], ["Na", "3a", 0, 0, 0.2337], ["Na", "3a", 0, 0, 0.7501], ["Sb", "3a", 0, 0, 0.5256], ["F", "9b", 0.0067, 0.3705, 0.4902], ["F", "9b", 0.1222, 0.7186, 0.2897]], "relaxed_in": "r²SCAN", "starting_structure": "a calculated one from the Alexandria database"}, "ground_state": {"method": "r²SCAN", "program": "dft", "energy_above_hull_meV_per_atom": 41, "magnetic_order": "none"}, "notes_on_the_results": {"notes": ["By Löwdin's projections, Sb's valence shell holds 1.76 s and 1.52 p electrons, of which the p orbital along the axis of Vzz holds 0.63 electrons, and the two across it 0.45 each on average. These counts move charge from anions to cations, so they compare only between sites with like neighbours, and to about 0.03 electron. In our tests an imbalance of under 0.2 electron followed the gradient poorly. In a few test crystals an s electron was worth about −19 mm/s of shift, and a p electron +1."]}, "run_times": {"this_property": ["r²SCAN single point with electric field gradients (10 atoms, 6×6×6 k-mesh): 22 s on 4 vCPUs (Intel Xeon).", "r²SCAN single point (10 atoms, 6×6×6 k-mesh): 25 s on 4 vCPUs (Intel Xeon).", "Together these used 3.1 vCPU-minutes."]}}